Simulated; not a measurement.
{"formula": "Mn3OF5", "space_group": "P2/m", "property": "orbital make-up of the electronic states", "method": {"name": "r²SCAN+U (U = 1.7 eV on Mn), with Löwdin's projections of the states", "program": "our DFT code", "known_error": "In our tests on eleven compounds of Cr to Ni, VASP's U, which acts on other orbitals than our DFT code's, gave the d states 1 to 9 points more of the valence edge, in one made the lowest empty state another band's, and moved the d states' centre up by up to 0.4 eV and the anion's p down by up to 0.6 in the five where those were compared, while another choice of orbitals often changes a share by 10 to 60% of itself."}, "notes": ["Our DFT code projects the states on free atoms' orbitals, made orthogonal by Löwdin's method, and our own script averages over energy, so counts and shares are approximate.", "A shell's centre is the mean energy of the middle 80% of its filled states, over all its element's atoms, and its marks are the means around their 10% and 90% points. Its count includes its share of the bonds, so a formally empty shell has one too.", "What a shell has below the lowest energy that is counted, as in the 2s bands of N, O and F, is left out, so its count can be short.", "Energies are from the valence-band top, and states are counted down to −12 eV. A shell may have gaps between its marks, so its centre is a mean and needn't be a level. Weight in a distant band can pull a mark far out, and the centre too.", "The U lowers the filled states of the shell that it acts on and raises the empty ones, so these figures depend on its size.", "The shares of the highest filled and the lowest empty state are means over any states that are degenerate with them. Those within 0.3 eV can differ, since a flatter band nearby can outweigh that state.", "The rest of the states lies in shells that aren't named, such as most elements' outer s, or in no orbital, as between the atoms. Most metals' empty p shells aren't projected on, so their neighbours' counts and shares take in part of that weight.", "The remaining notes are on the crystal's structure and ground state.", "In our tests on five chlorides and bromides, the gap in r²SCAN with a U was up to 1.5 eV too narrow. We have tested no fluoride, whose gap may be several eV too narrow.", "r²SCAN+U can choose the wrong magnetic order, or give one to a crystal that really has none."], "caution": "The crystal's structure or ground state is in some doubt; see the notes after the results.", "structure": {"cell": {"a": 4.879, "b": 3.158, "c": 14.548, "beta": 92.53}, "sites": [["Mn", "1a", 0, 0, 0], ["Mn", "1h", 0.5, 0.5, 0.5], ["Mn", "2m", 0.0164, 0, 0.672], ["Mn", "2n", 0.4781, 0.5, 0.825], ["O", "2m", 0.3027, 0, 0.7669], ["F", "2m", 0.2928, 0, 0.43], ["F", "2m", 0.3152, 0, 0.1083], ["F", "2n", 0.1896, 0.5, 0.2684], ["F", "2n", 0.1935, 0.5, 0.598], ["F", "2n", 0.2075, 0.5, 0.9394]], "relaxed_in": "r²SCAN+U (U = 1.7 eV on Mn)", "starting_structure": "a calculated one from the Materials Project"}, "values": {"filled_shells": {"Mn 3d": {"electrons_per_atom": 5.0, "centre_eV": -3.31, "lower_mark_eV": -6.4, "upper_mark_eV": -1.3}, "O 2p": {"electrons_per_atom": 5.1, "centre_eV": -3.62, "lower_mark_eV": -5.9, "upper_mark_eV": -1.2}, "F 2p": {"electrons_per_atom": 5.7, "centre_eV": -5.69, "lower_mark_eV": -7.1, "upper_mark_eV": -3.7}}, "shares_within_0.3_eV_of_the_valence_band_top_percent": {"Mn 3d": 54, "O 2p": 27, "F 2p": 12, "the rest": 8}, "shares_within_0.3_eV_of_the_conduction_band_bottom_percent": {"Mn 3d": 51, "O 2p": 32, "F 2p": 12, "the rest": 4}, "shares_of_the_highest_filled_state_percent": {"Mn 3d": 52, "O 2p": 26, "F 2p": 13, "the rest": 9}, "shares_of_the_lowest_empty_state_percent": {"Mn 3d": 53, "O 2p": 32, "F 2p": 12, "the rest": 3}}, "ground_state": {"method": "r²SCAN+U", "program": "our DFT code", "energy_above_hull_meV_per_atom": 46, "magnetic_order": "antiferromagnetic"}, "notes_on_the_results": {"notes": ["The remaining notes are on the crystal's structure and ground state.", "Another structure of this formula, one from the Materials Project in space group C2/m, lies 24 meV per atom below the crystal.", "The electrons with a U may settle in several states, and this is the lowest that a search found in this cell."]}, "run_times": {"this_property": ["Our DFT code, r²SCAN+U single point with density of states (36 atoms, 81 k-points, 432-point k-mesh for the density of states, spin-polarised): 8.9 min on 16 vCPUs (Intel Xeon)."]}}